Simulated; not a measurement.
{"formula": "RbNa2VO4", "space_group": "I-42m", "property": "refractive index and optical absorption", "method": {"name": "r²SCAN by independent particles, moved to HSE06's gap, without excitons, local fields, phonons or spin–orbit coupling", "program": "dft", "known_error": "In our tests on 54 crystals with direct gaps over 1.2 eV, it missed the refractive index measured below the gap by 3% on average, while Abbe numbers were about a quarter too high, and absorption near the edge was often only half the measured."}, "notes": ["The onsets share the error of HSE06's gap. In our tests on 35 oxides of early transition metals to which it gave over 4 eV, HSE06's gap was always wider than the measured one, mostly an edge of absorption, by 1.0 eV on average.", "Coordinates of k are in the reciprocal axes of the conventional cell.", "The remaining notes are on the crystal's structure and ground state.", "In a chromate or an alkali metal's vanadate, the gap in r²SCAN can be too wide, as four were by 15 to 23% in our tests."], "structure": {"cell": {"a": 5.791, "c": 7.457}, "sites": [["Rb", "2a", 0, 0, 0], ["Na", "4d", 0, 0.5, 0.25], ["V", "2b", 0, 0, 0.5], ["O", "8i", 0.1715, 0.1715, 0.3673]], "relaxed_in": "r²SCAN", "starting_structure": "a calculated one from the Alexandria database"}, "values": {"refractive_index_at_long_wavelengths": 1.73, "electronic_permittivity": 3.0, "refractive_index_at_589_nm": 1.77, "birefringence_at_long_wavelengths": 0.0, "birefringence_at_589_nm": 0.0, "abbe_number": 32, "onset_of_direct_absorption_at_1_per_μm_eV": 5.53, "onset_above_band_gap_eV": 0.04, "onset_of_direct_absorption_at_10_per_μm_eV": 5.68, "direct_absorption_at_589_nm_per_μm": 0, "efficiency_of_an_ideal_solar_cell_0.5_μm_thick_by_direct_absorption_percent": 0.0}, "ground_state": {"method": "r²SCAN", "program": "dft", "energy_above_hull_meV_per_atom": 8, "magnetic_order": "none"}, "notes_on_the_results": {"notes": ["Every transition is moved up by 1.24 eV, which makes the least direct gap 5.52 eV, as in HSE06. The band gap in HSE06 is 5.49 eV, and without phonons nothing is absorbed between the two.", "The transition across r²SCAN's least direct gap, at the zone-boundary point k = (0, 0, 1), is weak: its Kane energy 2|p|²/m is 0.37 eV, as a mean over polarisations (0.56 across c and 0.00 along c). That is summed over the 2 transitions within about 0.03 eV of the lowest. The first transition at that point whose mean Kane energy is 1 eV or more lies 0.13 eV higher.", "The polarisations' onsets lie close together: their spread, from where one reaches 1 per μm to where all do, is 0.01 eV.", "Up to 13 eV, the mean ε₂, smoothed by 0.1 eV, has 5 peaks, of which the lowest in energy and the most prominent are 5.6 at 6.0 eV, 4.0 at 7.4 eV, 6.9 at 8.3 eV and 5.6 at 8.9 eV."]}, "run_times": {"this_property": ["HSE06 single point with band energies (8 atoms, 75 k-points, bands at 4 k-points): 10 s on 16 vCPUs (AMD EPYC).", "r²SCAN single point with independent-particle optics (8 atoms, 5×5×5 k-mesh, 64 bands, k·p interpolation between the k-points): 18 s on 4 vCPUs (AMD EPYC).", "r²SCAN single point with independent-particle optics (8 atoms, 5×5×5 k-mesh, 1 k-point for the optics, 21 empty bands): 6 s on 4 vCPUs (AMD EPYC).", "Together these used 4.3 vCPU-minutes."]}}